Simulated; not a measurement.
{"formula": "TlAuH2F8", "space_group": "P-1", "property": "band gap", "method": {"name": "HSE06, without phonons or spin–orbit coupling, but for the values that name the coupling", "program": "dft", "known_error": "In our one test on a compound with trivalent Cu, Ag or Au, the mixed-valent AgO, HSE06's gap was a few tenths of an eV narrower than the measured one, though it often overstates other metals' gaps between d levels."}, "notes": ["The change that spin–orbit coupling makes to the gap is from HSE06 made self-consistent with it.", "In our tests on five halides of Tl or Pb, HSE06's gap with the coupling was 0.4 to 1.0 eV narrower than the measured one.", "Coordinates of k are in the reciprocal axes of the conventional cell."], "structure": {"cell": {"a": 3.843, "b": 4.59, "c": 8.053, "alpha": 98.02, "beta": 93, "gamma": 106.01}, "sites": [["Tl", "1a", 0, 0, 0], ["Au", "1b", 0, 0, 0.5], ["H", "2i", 0.5142, 0.4829, 0.7516], ["F", "2i", 0.168, 0.2066, 0.7356], ["F", "2i", 0.2549, 0.3604, 0.2395], ["F", "2i", 0.296, 0.7341, 0.5346], ["F", "2i", 0.3296, 0.7226, 0.0046]], "relaxed_in": "r²SCAN+rVV10", "starting_structure": "a calculated one from the Alexandria database"}, "values": {"band_gap_eV": 2.09, "gap_type": "indirect", "valence_top_at": "zone-boundary point k = (0, 0.5, 0)", "conduction_bottom_at": "Γ", "least_direct_gap_eV": 2.39, "least_direct_gap_at": "Γ", "band_gap_with_spin_orbit_eV": 2.03, "least_direct_gap_with_spin_orbit_eV": 2.29}, "ground_state": {"method": "r²SCAN+rVV10", "program": "dft", "energy_above_hull_meV_per_atom": 56, "band_gap_eV": 0.67, "band_gap_with_spin_orbit_eV": 0.6, "magnetic_order": "none"}, "notes_on_the_results": {"notes": ["In hindsight, the test on AgO probably shows no error of HSE06's."]}, "run_times": {"this_property": ["HSE06 single point with band energies, 2 runs (12 atoms): 13 s (30 k-points, bands at 1 k-point) and 19 s (126 k-points, bands at 3 k-points) on 16 vCPUs (Intel Xeon).", "HSE06+SOC single point with band energies (12 atoms, 30 k-points, bands at 1 k-point): 73 s on 16 vCPUs (Intel Xeon).", "Together these used 28 vCPU-minutes."]}}